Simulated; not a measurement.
{"formula": "VMn2Co", "space_group": "Fm-3m", "property": "relaxed structure and formation energy", "method": {"name": "r²SCAN", "program": "dft", "known_error": "On magnetic metals in our tests, it missed measured formation enthalpies by 0.08 eV per atom and volumes by 2% on average. Its competing phases and elements may have used any of our builds. Put on one zero, their energies agreed within 0.13 meV per atom in nine of ten, but about one magnetic run in fifty ended in another state."}, "notes": ["A learned potential took the relaxation's first steps, and DFT finished it. No distortion of lower symmetry was looked for, except any that an order of spins or orbitals brings, so the crystal may be unstable against one.", "The hull is built from a list of measured and predicted phases of these elements, in the same method. Most of those were relaxed by a learned potential and then loosely by DFT, which in a few left the potential's cell as it was.", "In our tests the cohesive energies of 22 transition metals missed by 0.4 eV per atom on average, and a compound carries its elements' errors in proportion.", "The states at the Fermi level are averaged over about 0.1 eV.", "The formation energy is relative to bcc V, antiferromagnetic δ-Mn (lower in r²SCAN than its usual form) and ferromagnetic fcc Co (lower in r²SCAN than its usual form).", "Our list of phases has no other structure of this formula, so none was compared.", "r²SCAN puts the magnetic metals Cr, Fe and Co too low in energy beside many of their compounds, so one that has been made can seem unstable, most of all where that element is among its competing phases. In our tests, the formation energies of CoSb, Co₂P, Zr₂Co, HfCo₂, FeGe, FeSi and Cr₃Si lay about 0.1 to 0.2 eV per atom above measured ones, but those of Pt's alloys with Cr or Fe (CrPt₃, FePt, FePt₃ and Fe₃Pt) lay about as far below.", "r²SCAN can give a metal moments that are too large, or that the real one lacks, and can choose the wrong order.", "r²SCAN's large moments on Mn made several metals' volumes over 5% too large in our tests."], "structure": {"cell": {"a": 5.844}, "sites": [["V", "4a", 0, 0, 0], ["Mn", "8c", 0.25, 0.25, 0.25], ["Co", "4b", 0.5, 0.5, 0.5]], "relaxed_in": "r²SCAN", "before_relaxation": {"source": "a calculated one from the Alexandria database", "space_group": "Fm-3m", "cell": {"a": 5.772}, "sites": [["V", "4a", 0, 0, 0], ["Mn", "8c", 0.25, 0.25, 0.25], ["Co", "4b", 0.5, 0.5, 0.5]]}}, "values": {"formation_energy_eV_per_atom": -0.192, "energy_above_hull_meV_per_atom": 30, "cohesive_energy_eV_per_atom": 4.16, "band_gap_eV": 0.0, "states_at_fermi_level_per_eV_per_atom": 0.71, "unenhanced_sommerfeld_coefficient_mJ_per_K2_per_mol_of_atoms": 1.68, "density_g_per_cm3": 7.31, "volume_Å3_per_atom": 12.48, "magnetic_order": "ferrimagnetic", "kind_of_order_is_decided_in_this_method": true, "net_moment_μB_per_formula_unit": 4.86, "dimensions_of_bonding": 3, "is_polar": false, "nearest_neighbours_Å": {"Mn–Co": 2.53, "V–Mn": 2.53}, "neighbours": {"V": "8 Mn at 2.53 Å and 6 Co at 2.92 Å", "Mn": "4 Co at 2.53 Å, 4 V at 2.53 Å and 6 Mn at 2.92 Å", "Co": "8 Mn at 2.53 Å and 6 V at 2.92 Å"}, "lowest_mixture_of_other_formulas": [{"formula": "Mn2Co", "space_group": "I4/mmm", "share_of_atoms": 0.375, "formation_energy_eV_per_atom": -0.227, "structure_is_from": "our own calculations"}, {"formula": "VMn", "space_group": "Pm-3m", "share_of_atoms": 0.375, "formation_energy_eV_per_atom": -0.224, "structure_is_from": "the Materials Project"}, {"formula": "VMnCo2", "space_group": "Fm-3m", "share_of_atoms": 0.25, "formation_energy_eV_per_atom": -0.212, "structure_is_from": "our own calculations"}], "energy_above_that_mixture_meV_per_atom": 30}, "notes_on_the_results": {"notes": ["The relaxed crystal is itself among the listed phases, one built by analogy with a form of CrMn₂Co."]}, "run_times": {"relaxation_and_ground_state": ["The learned potential PET-OMat, first guess at the structure, which DFT may not use (4 atoms): 13 s on 4 vCPUs (AMD EPYC).", "r²SCAN single point (4 atoms, 6×6×6 k-mesh, spin-polarised): 11 s on 4 vCPUs (Intel Xeon).", "r²SCAN relaxation (4 atoms, 9×9×9 k-mesh, spin-polarised, 7 steps): 14 s on 4 vCPUs (Intel Xeon).", "r²SCAN relaxation, 3 runs (spin-polarised): from 10 s (8 atoms, 378 k-points, 4 steps) to 33 s (8 atoms, 392 k-points, 15 steps) on 16 vCPUs (Intel Xeon), summing to 57 s.", "r²SCAN single point, 12 runs (spin-polarised, light settings): from 8 s (4 atoms, 9×9×9 k-mesh) to 28 s (8 atoms, 432 k-points) on 4 vCPUs (Intel Xeon), summing to 3.0 min.", "r²SCAN single point (8 atoms, 864 k-points, spin-polarised): 11 s on 16 vCPUs (Intel Xeon).", "r²SCAN single point with band energies (4 atoms, 16×16×16 k-mesh, bands at 145 k-points, spin-polarised): 23 s on 4 vCPUs (Intel Xeon).", "Together these used 34 vCPU-minutes."]}}